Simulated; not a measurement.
{"material": "amorphous Zr₅₅Hf₄₅ oxide", "family": "amorphous high-κ oxides", "design": {"base": "Zr", "second": "Hf", "second_percent": 45, "third": null, "third_percent": 0, "fourth": null, "fourth_percent": 0, "nitrogen": 0}, "nominal_atomic_percent": {"Hf": 15.0, "O": 66.67, "Zr": 18.33}, "method": "One cell of this glass, which learned potentials quenched from the melt and DFT then relaxed. One cell's values scatter about the glass's. Springs kept the hot anions from pairing. So fast a quench leaves more disorder than a real glass has, and the composition may really crystallise or unmix. VASP then calculated the cells in r²SCAN+rVV10 at one k-point, without spin. A cell counts as relaxed if no force is over 0.15 eV/Å. A learned potential proposes how the ions follow a strain or a field, and directions in which it slides are pinned. That can leave one cell's modulus a fifth too high. The moduli are Voigt's averages, an upper bound. Neighbours are counted within 1.32 times the cation's usual distance to its three nearest anions, and their means are over the cations. The mean bond length averages each kind of bond's median. The formation energy is from the elements' crystals and molecules, whose runs had their own cutoff and k-meshes, with no correction. The electrons' responses are plain r²SCAN's. The spectrum is of independent electrons on a finer mesh, with the empty bands raised by HSE06's shift. Tauc's line is fitted where α is 30,000 to 200,000 per cm, and no gap is given where it ends well below the cells' lowest transitions. The index is at 633 nm, from ε∞ in a finite field, with that spectrum's dispersion.", "check_against_measurements": {"summary": "Against measurements on dense films and bulk glasses of oxides and oxynitrides, this method's mean error, and its root-mean-square error in a change, were: density 1% low and 5% (45 cases); Young's modulus 18% low and 21% (29 cases); index 1% high and 3% (34 cases); dielectric constant κ 3% low and 37% (76 cases); Tauc gap 13% low and 23% (31 cases, and 1 with no value). Over amorphous materials of all sorts, they were 1% high and 2% for 50 bond lengths, and 1% high and 13% for 53 coordination numbers. No formation energy or thermal conductivity was compared.", "properties": {"density": {"bar": "met", "least_change_taken_as_resolved": "12%"}, "Young's modulus": {"bar": "missed, with an error in a change of 21% (23% among films), against a bar of 11% and 64% for predicting no change", "least_change_taken_as_resolved": "26%"}, "refractive index": {"bar": "missed, with an error in a change of 4.1% among films, against a bar of 3.5% and 19% for predicting no change", "least_change_taken_as_resolved": "7%"}, "dielectric constant κ": {"bar": "missed, with an error in a change of 37% (45% among films), against a bar of 15% and 90% for predicting no change", "least_change_taken_as_resolved": "57%"}, "Tauc gap": {"bar": "missed, with an error in a change of 23%, against a bar of 9% and 39% for predicting no change", "least_change_taken_as_resolved": "26%"}, "mean bond length": {"bar": "missed, with an error in a change of 2.7% among films, against a bar of 2% and 22% for predicting no change", "least_change_taken_as_resolved": "4%"}, "mean coordination number": {"bar": "missed, with an error in a change of 13% (15% among films), against a bar of 10% and 69% for predicting no change", "least_change_taken_as_resolved": "17%"}}}, "known_limit": "In the comparison with measurements, five of nine films with much La or Zr had a calculated κ of 1.6 to 1.8 times the measured one, though two of LaLuO₃ had a third too little. So a rise in κ that comes from adding either may not be real.", "atoms_in_the_cell": {"Hf": 15, "O": 66, "Zr": 18}, "density_g_per_cm3": 6.774, "youngs_modulus_gpa": 111.423, "mean_coordination": 6.121, "mean_bond_length_angstrom": 2.104, "formation_energy_ev_per_atom": -3.649, "static_dielectric_constant": 18.348, "refractive_index": 2.077, "tauc_gap_ev": 5.339, "bulk_modulus_gpa": 101.8, "shear_modulus_gpa": 42.283, "electronic_dielectric_constant": 4.178, "hse06_gap_between_levels_at_gamma_ev": 5.276, "failures": [], "structure_from_the_learned_potential": {"cubic_cell_side_angstrom": 10.962, "positions_angstrom": {"Hf": [[0.535, 3.196, 5.376], [2.065, 3.537, 8.505], [3.236, 5.307, 3.935], [3.506, 9.027, 9.961], [7.72, 6.804, 2.698], [7.583, 9.236, 7.17], [6.508, 3.844, 8.551], [7.871, 2.608, 5.379], [8.435, 10.734, 3.825], [0.83, 0.353, 9.779], [5.106, 0.698, 3.304], [5.676, 7.001, 8.577], [10.214, 2.217, 2.294], [5.122, 6.752, 0.988], [2.128, 7.904, 2.307]], "O": [[1.554, 6.637, 3.947], [8.297, 9.897, 10.907], [0.306, 9.663, 10.688], [7.615, 7.845, 8.776], [4.868, 8.855, 8.615], [7.101, 6.806, 4.56], [7.385, 4.177, 4.21], [0.731, 4.367, 7.265], [8.428, 1.984, 3.426], [6.019, 1.61, 4.816], [2.922, 0.045, 10.091], [9.761, 0.946, 9.942], [4.431, 6.674, 4.992], [9.567, 3.667, 5.984], [5.96, 7.983, 2.646], [10.025, 7.059, 0.416], [7.265, 9.616, 5.17], [2.4, 3.899, 5.196], [8.555, 2.55, 0.852], [8.386, 8.804, 2.472], [0.775, 1.704, 6.633], [1.137, 1.735, 1.443], [6.136, 5.309, 1.995], [0.385, 1.435, 4.102], [8.183, 2.675, 8.827], [9.552, 9.452, 7.139], [3.594, 2.739, 7.552], [0.698, 10.503, 8.035], [4.732, 8.82, 0.632], [5.168, 5.307, 7.602], [10.756, 3.804, 0.879], [4.565, 9.934, 4.112], [5.972, 0.064, 10.857], [9.844, 0.155, 2.153], [3.686, 0.656, 1.798], [2.214, 8.09, 0.366], [10.08, 9.774, 4.43], [1.778, 5.05, 9.821], [6.785, 5.441, 9.77], [4.362, 6.715, 10.119], [3.676, 6.615, 2.349], [5.89, 2.353, 9.748], [7.161, 7.382, 0.566], [5.647, 2.32, 1.776], [9.536, 6.563, 3.738], [7.804, 5.316, 7.164], [1.328, 5.858, 1.244], [1.943, 9.719, 3.07], [1.026, 9.143, 5.871], [10.349, 7.084, 8.85], [4.85, 4.244, 4.641], [10.801, 3.888, 3.436], [7.169, 10.884, 8.114], [6.314, 3.225, 6.611], [0.786, 2.471, 9.592], [3.239, 2.98, 10.444], [2.923, 3.979, 2.403], [0.105, 8.041, 2.383], [3.369, 1.418, 4.369], [1.959, 7.992, 8.851], [10.578, 6.915, 6.291], [9.533, 4.861, 9.342], [6.785, 10.81, 2.59], [8.922, 0.821, 5.645], [6.152, 7.738, 6.661], [8.612, 5.172, 1.693]], "Zr": [[10.787, 0.013, 6.087], [6.186, 5.457, 5.715], [6.659, 9.439, 1.09], [0.381, 8.443, 7.657], [2.021, 0.682, 3.0], [10.529, 5.596, 2.255], [1.905, 3.794, 0.785], [9.919, 9.38, 1.142], [7.598, 0.773, 9.777], [5.57, 8.348, 4.658], [4.284, 2.678, 5.702], [8.512, 6.588, 10.073], [9.748, 3.003, 10.145], [10.91, 7.927, 4.52], [0.956, 6.824, 10.325], [9.805, 5.315, 7.283], [7.177, 3.568, 2.226], [4.518, 1.525, 0.1]]}}, "structure_relaxed_by_dft": {"cubic_cell_side_angstrom": 10.963, "positions_angstrom": {"Hf": [[0.534, 3.201, 5.367], [2.075, 3.549, 8.502], [3.247, 5.297, 3.936], [3.517, 9.0, 9.953], [7.725, 6.793, 2.703], [7.565, 9.246, 7.183], [6.495, 3.838, 8.557], [7.875, 2.618, 5.384], [8.426, 10.731, 3.833], [0.83, 0.358, 9.8], [5.105, 0.715, 3.29], [5.691, 7.003, 8.573], [10.208, 2.213, 2.295], [5.132, 6.75, 0.988], [2.146, 7.903, 2.308]], "O": [[1.569, 6.629, 3.947], [8.304, 9.908, 10.922], [0.301, 9.665, 10.703], [7.623, 7.862, 8.778], [4.914, 8.874, 8.628], [7.092, 6.811, 4.556], [7.383, 4.184, 4.219], [0.733, 4.369, 7.249], [8.431, 2.0, 3.426], [6.028, 1.619, 4.808], [2.921, 0.027, 10.093], [9.768, 0.954, 9.954], [4.422, 6.672, 4.987], [9.571, 3.673, 5.982], [5.959, 7.975, 2.638], [10.02, 7.053, 0.432], [7.25, 9.621, 5.179], [2.409, 3.896, 5.2], [8.547, 2.54, 0.842], [8.376, 8.802, 2.476], [0.787, 1.703, 6.623], [1.112, 1.715, 1.42], [6.134, 5.297, 1.998], [0.38, 1.441, 4.096], [8.188, 2.684, 8.826], [9.533, 9.444, 7.129], [3.619, 2.757, 7.567], [0.665, 10.514, 8.049], [4.732, 8.812, 0.637], [5.167, 5.304, 7.607], [10.756, 3.805, 0.88], [4.571, 9.934, 4.073], [5.962, 0.055, 10.861], [9.842, 0.154, 2.167], [3.675, 0.66, 1.791], [2.213, 8.094, 0.369], [10.063, 9.757, 4.431], [1.768, 5.057, 9.821], [6.783, 5.451, 9.761], [4.352, 6.747, 10.109], [3.684, 6.598, 2.343], [5.9, 2.356, 9.771], [7.162, 7.376, 0.568], [5.646, 2.305, 1.77], [9.54, 6.573, 3.731], [7.803, 5.323, 7.176], [1.334, 5.865, 1.247], [1.927, 9.718, 3.078], [1.028, 9.16, 5.879], [10.347, 7.094, 8.858], [4.856, 4.237, 4.638], [10.815, 3.885, 3.434], [7.184, 10.905, 8.132], [6.325, 3.232, 6.615], [0.79, 2.469, 9.579], [3.234, 2.977, 10.428], [2.919, 3.958, 2.396], [0.122, 8.03, 2.387], [3.376, 1.423, 4.354], [1.959, 8.003, 8.853], [10.584, 6.922, 6.296], [9.537, 4.869, 9.348], [6.792, 10.822, 2.587], [8.923, 0.831, 5.63], [6.147, 7.726, 6.66], [8.613, 5.155, 1.706]], "Zr": [[10.789, 0.015, 6.083], [6.185, 5.463, 5.72], [6.658, 9.439, 1.097], [0.369, 8.461, 7.668], [2.017, 0.685, 2.995], [10.533, 5.595, 2.258], [1.903, 3.794, 0.772], [9.922, 9.372, 1.168], [7.603, 0.788, 9.805], [5.564, 8.349, 4.655], [4.292, 2.668, 5.705], [8.516, 6.598, 10.071], [9.757, 3.008, 10.144], [10.937, 7.929, 4.527], [0.954, 6.831, 10.333], [9.811, 5.317, 7.29], [7.168, 3.554, 2.229], [4.496, 1.492, 0.074]]}}, "run_times": ["melt and quench on the learned potential PET-MAD-S 1.6 (with VASP's single points, to correct its pressure), 4 runs (99 atoms): 7,047 to 10,570 s each on 4 vCPUs (AMD EPYC).", "r²SCAN+rVV10 relaxation in VASP, 6 runs (99 to 102 atoms): 249 to 1,304 s each on 16 vCPUs (AMD EPYC, Intel Xeon).", "r²SCAN response to a field in VASP, 4 runs (99 to 102 atoms): 1,124 to 2,703 s each on 16 vCPUs (AMD EPYC, Intel Xeon).", "r²SCAN+rVV10 force constants in VASP, 4 runs (99 to 102 atoms): 477 to 981 s each on 16 vCPUs (AMD EPYC, Intel Xeon).", "r²SCAN+rVV10 elastic constants in VASP, 5 runs (99 to 102 atoms): 745 to 1,423 s each on 16 vCPUs (AMD EPYC, Intel Xeon).", "HSE06 levels in VASP, 4 runs (99 to 102 atoms): 217 to 410 s each on 16 vCPUs (AMD EPYC).", "r²SCAN optical spectrum in VASP, 4 runs (99 to 102 atoms): 616 to 945 s each on 16 vCPUs (AMD EPYC).", "melt and quench on the learned potential PET-MAD-S 1.6, 2 runs (102 atoms): 5,128 to 8,525 s each on 4 vCPUs (AMD EPYC, Intel Xeon).", "r²SCAN+rVV10 elastic constants in VASP, with no result: 856 s on 16 vCPUs (AMD EPYC)."]}